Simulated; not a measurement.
{"formula": "Ag2SnTe2S", "space_group": "Cmc2_1", "property": "Raman spectrum", "method": {"name": "harmonic modes at Γ, from force constants by displacements in r²SCAN+rVV10, and Born charges and Raman tensors by perturbation theory in r²SCAN, with Placzek's formula for a powder's areas at 532 nm and 300 K, off resonance", "program": "The DFT code, with our own scripts for the modes, their symmetries and their areas", "known_error": "In our tests on 40 insulators, half of 110 measured Raman lines were met within 1.4%, and nine in ten within 7%."}, "notes": ["Strongest means of largest area. Widths aren't calculated, and a narrow line may stand taller.", "Only a few kinds of bond are examined in naming a mode's motion, so it may also stretch others.", "Stability away from Γ wasn't calculated.", "The values leave out spin–orbit coupling.", "The remaining notes are on the crystal's structure and ground state.", "r²SCAN+rVV10 puts Cu's and Ag's filled d levels too high, so such a compound's gap is typically 0.6 to 1.1 eV too narrow, and can close."], "caution": "Some of these results are doubtful; see the notes after them.", "structure": {"cell": {"a": 13.343, "b": 7.507, "c": 7.085}, "sites": [["Ag", "8b", 0.1448, 0.1743, 0], ["Sn", "4a", 0, 0.3425, 0.4975], ["Te", "8b", 0.1694, 0.1762, 0.6142], ["S", "4a", 0, 0.3503, 0.1368]], "relaxed_in": "r²SCAN+rVV10", "starting_structure": "a calculated one from the Alexandria database"}, "values": {"lines_allowed_by_symmetry": 33, "strongest_line_cm-1": null, "strongest_line_percent_of_area": null, "strongest_line_efficiency_1e-9_per_cm_per_sr": null, "total_efficiency_1e-9_per_cm_per_sr": null, "lines": [{"frequency_cm-1": 22, "symmetry": "A2", "area_percent_of_strongest": null, "kinetic_energy_and_motion": "Ag 61%, Te 31%"}, {"frequency_cm-1": 25, "symmetry": "A1", "area_percent_of_strongest": null, "kinetic_energy_and_motion": "Ag 57%, Te 38%"}, {"frequency_cm-1": 31, "symmetry": "B1", "area_percent_of_strongest": null, "kinetic_energy_and_motion": "Ag 61%, Te 39%"}, {"frequency_cm-1": 36, "symmetry": "A2", "area_percent_of_strongest": null, "kinetic_energy_and_motion": "Ag 57%, Te 34%"}, {"frequency_cm-1": 38, "symmetry": "B2", "area_percent_of_strongest": null, "kinetic_energy_and_motion": "Ag 65%, Te 17%"}, {"frequency_cm-1": 39, "symmetry": "A1", "area_percent_of_strongest": null, "kinetic_energy_and_motion": "Ag 59%, Sn 21%"}, {"frequency_cm-1": 47, "symmetry": "A2", "area_percent_of_strongest": null, "kinetic_energy_and_motion": "Te 44%, Ag 32%, Sn 23%"}, {"frequency_cm-1": 52, "symmetry": "B1", "area_percent_of_strongest": null, "kinetic_energy_and_motion": "Ag 47%, Te 34%, Sn 16%"}, {"frequency_cm-1": 56, "symmetry": "B2", "area_percent_of_strongest": null, "kinetic_energy_and_motion": "Ag 48%, Te 29%, Sn 21%"}, {"frequency_cm-1": 67, "symmetry": "A1", "area_percent_of_strongest": null, "kinetic_energy_and_motion": "Sn 69%, Ag 15%"}, {"frequency_cm-1": 81, "symmetry": "B1", "area_percent_of_strongest": null, "kinetic_energy_and_motion": "Ag 88%"}, {"frequency_cm-1": 86, "symmetry": "A2", "area_percent_of_strongest": null, "kinetic_energy_and_motion": "Ag 72%, Te 20%"}, {"frequency_cm-1": 94, "symmetry": "B2", "area_percent_of_strongest": null, "kinetic_energy_and_motion": "Ag 69%, Sn 17%"}, {"frequency_cm-1": 110, "symmetry": "A1", "area_percent_of_strongest": null, "kinetic_energy_and_motion": "Ag 55%, Te 24%, Sn 22%"}, {"frequency_cm-1": 118, "symmetry": "B1", "area_percent_of_strongest": null, "kinetic_energy_and_motion": "Te 77%, Ag 18%"}, {"frequency_cm-1": 120, "symmetry": "A2", "area_percent_of_strongest": null, "kinetic_energy_and_motion": "Te 69%, Ag 27%"}, {"frequency_cm-1": 123, "symmetry": "B2", "area_percent_of_strongest": null, "kinetic_energy_and_motion": "Te 56%, Ag 41%"}, {"frequency_cm-1": 124, "symmetry": "B2", "area_percent_of_strongest": null, "kinetic_energy_and_motion": "Sn 58%, Te 31%"}, {"frequency_cm-1": 126, "symmetry": "A1", "area_percent_of_strongest": null, "kinetic_energy_and_motion": "Te 61%, Ag 35%"}, {"frequency_cm-1": 129, "symmetry": "A2", "area_percent_of_strongest": null, "kinetic_energy_and_motion": "Te 60%, Ag 38%"}, {"frequency_cm-1": 130, "symmetry": "A1", "area_percent_of_strongest": null, "kinetic_energy_and_motion": "Te 57%, Ag 40%"}, {"frequency_cm-1": 136, "symmetry": "B1", "area_percent_of_strongest": null, "kinetic_energy_and_motion": "Te 60%, Ag 40%"}, {"frequency_cm-1": 142, "symmetry": "B2", "area_percent_of_strongest": null, "kinetic_energy_and_motion": "Te 50%, Ag 38%"}, {"frequency_cm-1": 167, "symmetry": "B2", "area_percent_of_strongest": null, "kinetic_energy_and_motion": "Te 64%, Sn 32%"}, {"frequency_cm-1": 173, "symmetry": "A1", "area_percent_of_strongest": null, "kinetic_energy_and_motion": "Te 57%, Sn 33%"}, {"frequency_cm-1": 202, "symmetry": "A2", "area_percent_of_strongest": null, "kinetic_energy_and_motion": "Sn 43%, Te 26%, S 26%"}, {"frequency_cm-1": 202, "symmetry": "B1", "area_percent_of_strongest": null, "kinetic_energy_and_motion": "Sn 47%, S 28%, Te 22%"}, {"frequency_cm-1": 209, "symmetry": "B1", "area_percent_of_strongest": null, "kinetic_energy_and_motion": "S 59%, Te 19%; stretches Ag–S"}, {"frequency_cm-1": 210, "symmetry": "A2", "area_percent_of_strongest": null, "kinetic_energy_and_motion": "S 60%, Sn 17%; stretches Ag–S"}, {"frequency_cm-1": 249, "symmetry": "A1", "area_percent_of_strongest": null, "kinetic_energy_and_motion": "S 83%; stretches Sn–S and Ag–S"}, {"frequency_cm-1": 252, "symmetry": "B2", "area_percent_of_strongest": null, "kinetic_energy_and_motion": "S 88%; stretches Sn–S"}, {"frequency_cm-1": 277, "symmetry": "A1", "area_percent_of_strongest": null, "kinetic_energy_and_motion": "S 87%; stretches Sn–S"}, {"frequency_cm-1": 286, "symmetry": "B2", "area_percent_of_strongest": null, "kinetic_energy_and_motion": "S 84%, Sn 15%; stretches Sn–S"}], "optical_modes_by_where_symmetry_allows_them": {"Raman": "8A2", "Raman and infrared": "9A1 + 7B1 + 9B2"}, "mean_electronic_permittivity": null}, "ground_state": {"method": "r²SCAN+rVV10", "program": "dft", "energy_above_hull_meV_per_atom": 72, "magnetic_order": "none"}, "notes_on_the_results": {"notes": ["In r²SCAN+rVV10 the crystal has almost no gap, so any laser would be in resonance.", "In r²SCAN+rVV10 the least direct gap is only 0.26 eV, under our limit of 0.3 eV, below which the response to a field may not be converged.", "In r²SCAN+rVV10 the least direct gap is only 0.26 eV, under our limit of 0.7 eV, below which a response of third order depends strongly on the gap, and may not be converged. So the lines' areas, the permittivity and any longitudinal frequency are unsettled, and nothing that rests on them counts as a value.", "Its lines under 50 cm⁻¹ aren't counted among the strongest, in the shares or in the efficiencies. They lie close to the laser's own line, and their areas go nearly as the inverse square of an unsure frequency. As calculated, and in percent of the strongest line above 50 cm⁻¹, those areas are 1 at 22, 8 at 25, 6 at 31, under 1 at 36, 5 at 38, 1 at 39 and 8 at 47 cm⁻¹.", "By the unsettled areas, the line of largest area above 50 cm⁻¹, at 173 cm⁻¹ and of symmetry A1, has an efficiency of 161976 × 10⁻⁹ per cm and steradian, and 56% of the area of all the transverse lines above 50 cm⁻¹. Together, they have 290949 × 10⁻⁹ per cm and steradian.", "In the vibration at 173 cm⁻¹, with the largest move of an atom taken as 0.1 Å, the first-order changes of length include −0.01 to +0.02 Å for Sn–S (2.51 to 2.56 Å long), +0.08 Å for Ag–S (2.53 Å long), −0.14 Å for Sn–Te (2.71 Å long) and 0.00 to +0.05 Å for Ag–Te (2.75 to 2.84 Å long, and changing most at 2.84).", "With a least direct gap of only 0.26 eV in r²SCAN+rVV10, the Raman strengths are rough, and in our test a gap of 1.2 eV gave ZnO the wrong strongest line. They grow fast as a gap narrows, so any error in the gap shows in them, and a laser of 2.33 eV that is near the real gap, or above it, gives other strengths, by resonance.", "Polar modes are given at their transverse frequencies, with only the Raman area that is scattered within about 15 cm⁻¹ of those. Their longitudinal and oblique waves scatter at other frequencies, up to 303 cm⁻¹, and are left out of the lines, the total and the shares."]}, "run_times": {"this_property": ["r²SCAN+rVV10 finite-difference Γ-point phonons with their ground state (12 atoms, 120 k-points): 5.2 min on 16 vCPUs (AMD EPYC).", "r²SCAN+rVV10 finite-difference Γ-point phonons with their ground state (12 atoms, 448 k-points): 12 min on 16 vCPUs (AMD EPYC).", "r²SCAN DFPT permittivity and Born charges with their ground state (12 atoms, 120 k-points, further k-points of its own for the field's response): 3.5 min on 16 vCPUs (AMD EPYC).", "r²SCAN DFPT Raman tensors and χ⁽²⁾ with their ground state (12 atoms, 36 k-points, 8×8×8 k-mesh for the density and further k-points of its own for the field's response): 61 min on 16 vCPUs (AMD EPYC).", "Together these used 22 vCPU-hours."]}}